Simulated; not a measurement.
{"formula": "Ce3IrI3", "space_group": "I4_132", "property": "magnetic ground state among collinear orders", "method": {"name": "r²SCAN+rVV10", "program": "dft", "known_error": "On compounds of Ce, Yb and the actinides in our tests, it told rightly whether a magnet has a net moment or is an antiferromagnet in 29 of 41, and gave moments to 30 of 43 that have no magnetic order. Its competing phases and elements may have used any of our builds. Put on one zero, their energies agreed within 0.13 meV per atom in nine of ten, but about one magnetic run in fifty ended in another state."}, "notes": ["The moments are spins alone, and a site's is that within a sphere whose radius is about 0.4 of its atom's shortest bond.", "r²SCAN leaves the 4f electron of trivalent Ce at the Fermi level, which can make an insulator a metal. A partly filled 4f shell has several states in r²SCAN, and a calculation can end in one that is up to 0.1 eV per atom above the lowest.", "Without a U, r²SCAN+rVV10 can turn an insulating oxide or halide with moments into a metal.", "r²SCAN+rVV10 can give a metal moments that are too large, or that the real one lacks, and can choose the wrong order.", "The moment on Ce is the spin alone, without the orbital moment, which opposes the spin and is usually larger."], "caution": "Some of these results are doubtful; see the notes after them.", "values": {"magnetic_order": "ferrimagnetic", "kind_of_order_is_decided_in_this_method": false, "net_moment_μB_per_formula_unit": 1.48, "magnetisation_T": 0.072, "site_moments_μB": {"Ce": {"from": -1.14, "to": 1.22}, "Ir": [0.03, -0.12]}, "spin_polarisation_at_fermi_level_percent": -9, "list_of_orders": [{"order": "the ground state's order (spins opposed in 1/3 of the Ce–Ce pairs at 3.66 Å, 2/3 at 4.06 Å and 1/3 at 6.73 Å)", "energy_meV_per_magnetic_atom": -47}, {"order": "spins opposed in none of the Ce–Ce pairs at 3.66 Å, half at 4.06 Å and half at 6.73 Å", "energy_meV_per_magnetic_atom": -47}, {"order": "spins opposed in all of the Ce–Ce pairs at 3.66 Å, all at 4.06 Å and all at 6.73 Å", "energy_meV_per_magnetic_atom": -45}, {"order": "spins opposed in 2/3 of the Ce–Ce pairs at 3.66 Å, 2/3 at 4.06 Å and none at 6.73 Å", "energy_meV_per_magnetic_atom": -40}, {"order": "parallel spins", "energy_meV_per_magnetic_atom": 0}]}, "structure": {"cell": {"a": 12.413}, "sites": [["Ce", "24g", 0.125, 0.1044, 0.3544], ["Ir", "8a", 0.125, 0.125, 0.125], ["I", "24h", 0.125, 0.3862, 0.8638]], "relaxed_in": "r²SCAN+rVV10", "starting_structure": "a calculated one from the Materials Project"}, "ground_state": {"method": "r²SCAN+rVV10", "program": "dft", "energy_above_hull_meV_per_atom": 0}, "notes_on_the_results": {"notes": ["By their coarse meshes of k-points, the list's energies can be several meV off.", "The polarisation is averaged over about 0.1 eV, and is negative since it favours the minority spin.", "The magnetic order is undecided, since the lowest states are too close to rank with confidence. One of them has opposed spins and no net moment, and the values are for another. Spins are opposed in 1/3 of the Ce–Ce pairs at 3.66 Å and in 2/3 at 4.06 Å. The pairs that I bridges at over 140° are Ce–I–Ce at 6.73 Å (167°), 1/3 opposed.", "This is the lowest state found from 13 collinear starts. The list's distances and energies, per Ce, are from rougher runs with fewer k-points, on the structure relaxed from parallel spins. With the full k-points, this state lies 13.1 meV per Ce below parallel spins. Relaxing the crystal in its magnetic order failed or led to another order, so its structure is not its own minimum. The list leaves out further states, from −40 up.", "The list's differences are far larger than the final runs', so its states probably have other fillings of the orbitals, and those differences aren't couplings of the spins.", "A further run with spin–orbit coupling didn't finish.", "The ground state leaves out spin–orbit coupling, which would change its few states at the Fermi level."]}}